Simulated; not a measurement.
{"title": "On α-AlF₃(01-12) at its sixfold site, one Al atom takes 2 OH in exchange for the surface's halide", "sort": "ligand exchange", "process": "A model of a step in thermal atomic layer etching. Materials and reagents are varied systematically, so this pair needn't be a known or workable etch.", "surface": "α-AlF₃(01-12) at its sixfold site. The reacting atom is one of the top Al atoms, chosen for its bonds to F. It starts with 6 F as neighbours, of which 1 F is terminal.", "notation": "Each energy is that of its equation's right side less the left, so it's negative where energy is released. What isn't in square brackets is a gas.", "series": [{"series": "On fluorides and fluorinated surfaces, a metal atom takes 2 OH in exchange for the surface's halide", "what_changes": "the surface", "here": "α-AlF₃(01-12) at its sixfold site"}, {"series": "On surfaces of AlF₃, a metal atom takes 2 OH in exchange for the surface's halide", "what_changes": "the face or the site", "here": "α-AlF₃(01-12) at its sixfold site"}, {"series": "On α-AlF₃(01-12) at its sixfold site, one Al atom takes 2 of an anionic ligand in exchange for the surface's halide", "what_changes": "the ligand", "here": "OH"}, {"series": "On α-AlF₃(01-12) at its sixfold site, one Al atom takes one OH after another", "what_changes": "their number", "here": 2}], "method": {"slab": "The slab was cut from the crystal, at r²SCAN+rVV10's lattice, as a stoichiometric and nonpolar one whose ending the learned potential PET-MAD chose. Both its sides were relaxed in r²SCAN+rVV10 before its lowest atoms were held. For this record DFT relaxed all but the 56 held atoms of the slab's 192 (Al₄₈F₁₄₄), in a periodic cell of 13.87 by 13.87 Å at 88° (1.92 nm²) that is 30 Å high.", "dft": "Plane-wave PAW DFT in our DFT code, with a cutoff of 570 eV (around which the plane waves fade out), the Γ point alone, Gaussian smearing of 0.02 eV and a dipole correction. Each gas is one molecule in a box, at the same cutoff. Structures were converged on r²SCAN+rVV10's own forces, to 0.03 eV/Å unless a doubt says otherwise, by our optimiser, in which a learned potential only chooses the next point. Each energy is then a single point with a search for lower electronic states, magnetic ones included. The values in HSE06-D3(BJ), rev-vdW-DF2, RPBE and ωB97M-V are such single points on r²SCAN+rVV10's structures, and not those methods' own minima or saddles. RPBE has no dispersion term, so can put a state that dispersion binds, as it does a large adsorbed molecule, far too high.", "search": "Each changed surface was searched with the potential PET-MAD-S 1.6, learned from r²SCAN without spin, with D3(BJ) added, in 144 to 480 relaxations from random starts, short hot dynamics, ligands placed anew and hops of anions. Only forms in which every ligand is whole and bonded to the reacting atom, and no other metal atom has moved by over 1.6 Å, were counted. Those counts include a deeper search, from new starts and with more moves of anions, for the surface with 2 OH on its Al atom and 2 F fewer and the surface without its Al atom and 3 F. For the surface without its Al atom and 3 F, with its other metal atoms free to change sites, DFT also relaxed a form that was found from another start. The vacancy was also searched without the limit on moves. More starts were then made from these states' forms and their relatives' (with other ligands, or more or fewer, on this slab or a like one), and most were first relaxed and ranked with a second learned potential. Such a start led DFT to the given form of [the surface without its Al atom and 3 F, with its other metal atoms free to change sites]. This record's counts and times leave out that ranking, and the starts that weren't kept. Molecules' shapes and spins were searched with the learned potential OrbMol-v2. DFT relaxed the lowest one or few of each, and its own lowest is given. A lower form may exist.", "crystal": "The bulk crystal is AlF₃ in the space group R-3c, relaxed in r²SCAN+rVV10, with a 5×5×5 mesh of k-points."}, "known_errors": ["This sort missed our check against the temperatures at which chlorosilanes and TiCl₄ begin to etch fluoride powders, which tests only an order. Over 17 cases, the energy of an atom's whole removal from one flat face in r²SCAN+rVV10 put 28 of 38 like pairs (74%) in the measured order, where the mark was 75% and chance gives 50%. Those cases rest on seven slabs, and no other ligand or sort of surface was tested.", "A search with twice the effort and another seed led DFT to a form of one of the changed surfaces over 0.1 eV lower in 11 of 46 repeated cases (by up to 1.33 eV). Those repeats were made without any deeper search. On halides, slabs with 1.5 to 2.1 times the atoms changed 12 cases' energies by 0.076 eV on average (2.1% of their mean size), and by at most 0.22. VASP, on the same structures and where it found the same total moments, changed 26 cases' energies by 0.035 eV on average (1.3% of their mean size), and by at most 0.18. A finer k-mesh changed 24 cases' energies by 0.007 eV on average (0.2% of their mean size), and by at most 0.08.", "With two or more ligands on the atom, one search alone can miss a far lower form. ", "Molecules and crystals passed our check of the changes between like cases, against measured or tabulated enthalpies, which include the vibrations that these energies lack. r²SCAN+rVV10's mean errors, with their shares of the enthalpies' mean size, were 0.17 eV (5%) for 19 sublimations of halides, 0.10 eV (9%) for 13 gaseous dimers and adducts, 0.31 eV (33%) for 9 gas reactions that each exchange two to four F for Cl (half of it from InF₃ alone) and 0.33 eV (35%) for 4 reactions that form gaseous acetylacetonates. In the first two groups its values mostly lie above the enthalpies. On r²SCAN+rVV10's structures the four shares were 4, 8, 50 and 52% in HSE06-D3(BJ); 11, 10, 39 and 46% in rev-vdW-DF2; 43, 42, 41 and 53% in RPBE; 4, 5, 35 and 24% in ωB97M-V.", "Energies are electronic ones, extrapolated to no smearing, with no zero-point, thermal or entropy terms and no spin–orbit coupling. They hold for this slab and coverage, and the slab's size wasn't varied for this case.", "These are differences between minima. No barrier was calculated, nor any decomposition of the ligands, and each gas is the one written molecule, though some would condense or form larger ones."], "values": [{"quantity": "energy to take up the last ligand from its acid", "definition": "[the surface with 1 OH on its Al atom and 1 F fewer] + H₂O → [the surface with 2 OH on its Al atom and 2 F fewer] + HF", "eV": {"r²SCAN+rVV10": 0.14, "HSE06-D3(BJ)": 0.1, "rev-vdW-DF2": 0.11, "RPBE": 0.22, "ωB97M-V": 0.11}, "agreement": "The 4 methods with dispersion agree on the sign, and span 0.04 eV, or 29% of r²SCAN+rVV10's value. RPBE, without dispersion, has the same sign as r²SCAN+rVV10."}, {"quantity": "energy for the atom to leave with its ligands", "definition": "[the surface with 2 OH on its Al atom and 2 F fewer] → [the surface without its Al atom and 3 F] + AlF(OH)₂", "eV": {"r²SCAN+rVV10": 6.47, "HSE06-D3(BJ)": 6.03, "rev-vdW-DF2": 5.57, "RPBE": 3.87, "ωB97M-V": 6.27}, "agreement": "The 4 methods with dispersion agree on the sign, and span 0.90 eV, or 14% of r²SCAN+rVV10's value. RPBE, without dispersion, has the same sign as r²SCAN+rVV10."}, {"quantity": "energy for the atom to leave as its plain halide", "definition": "[the starting surface] → [the surface without its Al atom and 3 F] + AlF₃", "eV": {"r²SCAN+rVV10": 5.76, "HSE06-D3(BJ)": 5.3, "rev-vdW-DF2": 4.82, "RPBE": 3.32, "ωB97M-V": 5.52}, "agreement": "The 4 methods with dispersion agree on the sign, and span 0.94 eV, or 16% of r²SCAN+rVV10's value. RPBE, without dispersion, has the same sign as r²SCAN+rVV10."}, {"quantity": "energy of the whole removal from this site", "definition": "[the starting surface] + 2 H₂O → [the surface without its Al atom and 3 F] + AlF(OH)₂ + 2 HF", "eV": {"r²SCAN+rVV10": 6.7, "HSE06-D3(BJ)": 6.19, "rev-vdW-DF2": 5.72, "RPBE": 4.27, "ωB97M-V": 6.43}, "agreement": "The 4 methods with dispersion agree on the sign, and span 0.98 eV, or 15% of r²SCAN+rVV10's value. RPBE, without dispersion, has the same sign as r²SCAN+rVV10."}, {"quantity": "energy of the vacancy's healing", "definition": "[the surface without its Al atom and 3 F] → [the surface without its Al atom and 3 F, with its other metal atoms free to change sites]", "eV": {"r²SCAN+rVV10": -0.78, "HSE06-D3(BJ)": -0.61, "rev-vdW-DF2": -0.77, "RPBE": -0.86, "ωB97M-V": -0.8}, "agreement": "The 4 methods with dispersion agree on the sign, and span 0.19 eV, or 24% of r²SCAN+rVV10's value. RPBE, without dispersion, has the same sign as r²SCAN+rVV10."}, {"quantity": "energy of the whole removal from the bulk crystal", "definition": "[one Al atom's share of the bulk crystal] + 2 H₂O → AlF(OH)₂ + 2 HF", "eV": {"r²SCAN+rVV10": 4.37, "HSE06-D3(BJ)": 4.03, "rev-vdW-DF2": 3.74, "RPBE": 2.76, "ωB97M-V": 4.16}, "agreement": "The 4 methods with dispersion agree on the sign, and span 0.63 eV, or 14% of r²SCAN+rVV10's value. RPBE, without dispersion, has the same sign as r²SCAN+rVV10."}], "notes": ["The energies of leaving and removal are to the vacancy at the atom's own site. Adding the energy of healing gives them once its neighbours have moved."], "states": {"about": "All of these are r²SCAN+rVV10's, unless a key names another method. An atom's number is its place in the cell, and a bonded neighbour is any atom within about 1.3 times the sum of the covalent radii. A slab's gap and edges are those of the whole thin slab at its k-points, surface states and underside included, so they aren't the material's own. Where a molecule has no bound empty level, its LUMO is a state of its box. The dipole is the whole cell's, and is positive where its positive end is on top. Numbers differ from state to state. Positions are those of the reacting atom, its ligands and their bonded neighbours, or of the atoms around a vacancy, with the vacuum along +z.", "each": [{"state": "the starting surface", "formula": "Al₄₈F₁₄₄", "bonded_neighbours_Å": {"Al18": "F178 1.66, F65 1.84, F117 1.84, F105 1.85, F104 1.86, F61 1.90"}, "bonds_that_tie_it_to_the_surface_Å": {"Al18": [1.84, 1.84, 1.85, 1.86, 1.9]}, "bader_charges_e": {"Al18": 2.66}, "gap_eV": {"r²SCAN+rVV10": 6.76, "HSE06-D3(BJ)": 8.2}, "band_edges_from_the_vacuum_eV": {"r²SCAN+rVV10": {"highest_filled": -10.18, "lowest_empty": -3.42}, "HSE06-D3(BJ)": {"highest_filled": -11.37, "lowest_empty": -3.17}}, "dipole_e_Å": 0.0, "positions_Å": "Al18 10.82 0.39 14.92; F61 11.07 0.01 13.07; F65 12.62 0.09 15.10; F104 11.20 2.14 14.41; F105 9.06 0.62 14.42; F117 10.52 -1.41 15.13; F178 10.53 0.81 16.50"}, {"state": "the surface with 1 OH on its Al atom and 1 F fewer", "formula": "Al₄₈HOF₁₄₃", "other_starts_relaxed_by_dft_lie_higher_by_eV": [0.07, 0.31], "bonded_neighbours_Å": {"Al18": "F177 1.67, F103 1.86, F116 1.87, F104 1.88, F61 1.93, O192 1.88"}, "bonds_that_tie_it_to_the_surface_Å": {"Al18": [1.86, 1.87, 1.88, 1.93]}, "ligands'_bonds_to_metal_atoms_Å": ["OH: O192–Al18 1.88, O192–Al47 1.79"], "rise_from_its_starting_place_Å": 0.06, "bader_charges_e": {"Al18": 2.65, "O192": -1.48, "sum over the ligands": -0.84}, "gap_eV": {"r²SCAN+rVV10": 6.55, "HSE06-D3(BJ)": 7.94}, "dipole_e_Å": 0.14}, {"state": "the surface with 2 OH on its Al atom and 2 F fewer", "formula": "Al₄₈H₂O₂F₁₄₂", "other_starts_relaxed_by_dft_lie_higher_by_eV": [0.32, 0.4], "bonded_neighbours_Å": {"Al18": "F176 1.68, F103 1.87, F104 1.91, F61 1.93, O191 1.88, O193 1.91"}, "bonds_that_tie_it_to_the_surface_Å": {"Al18": [1.87, 1.91, 1.93]}, "ligands'_bonds_to_metal_atoms_Å": ["OH: O191–Al18 1.88, O191–Al47 1.78", "OH: O193–Al18 1.91, O193–Al29 1.79"], "rise_from_its_starting_place_Å": 0.08, "bader_charges_e": {"Al18": 2.64, "O191": -1.49, "O193": -1.47, "sum over the ligands": -1.68}, "gap_eV": {"r²SCAN+rVV10": 6.63, "HSE06-D3(BJ)": 8.0}, "band_edges_from_the_vacuum_eV": {"r²SCAN+rVV10": {"highest_filled": -9.8, "lowest_empty": -3.18}, "HSE06-D3(BJ)": {"highest_filled": -10.93, "lowest_empty": -2.93}}, "dipole_e_Å": 0.28, "positions_Å": "Al18 10.89 0.34 15.00; Al29 10.64 -3.06 14.51; Al47 14.26 0.42 14.53; F61 11.09 -0.02 13.11; F103 11.25 2.12 14.51; F104 9.08 0.61 14.43; F176 10.41 0.77 16.56; O191 12.71 0.00 15.31; H192 12.78 -0.80 15.87; O193 10.52 -1.49 15.36; H194 9.97 -1.47 16.15"}, {"state": "H₂O", "formula": "H₂O", "bonded_neighbours_Å": {"H1": "O2 0.96"}, "bader_charges_e": {"H1": 0.57, "O2": -1.14}}, {"state": "HF", "formula": "HF", "bonded_neighbours_Å": {"H1": "F2 0.92"}, "bader_charges_e": {"H1": 0.72, "F2": -0.72}}, {"state": "the surface without its Al atom and 3 F", "formula": "Al₄₇F₁₄₁", "other_starts_relaxed_by_dft_lie_higher_by_eV": [0.15, 0.2, 0.44], "bonded_neighbours_Å": {"F102": "Al17 1.64", "F60": "Al3 1.68", "F101": "Al16 1.64", "F114": "Al28 1.64", "F64": "Al46 1.64", "Al28": "F114 1.64, F96 1.77, F78 1.77, F134 1.78, F180 1.89", "Al16": "F101 1.64, F174 1.75, F99 1.76, F98 1.80, F100 1.91", "Al35": "F90 1.72, F100 1.73, F103 1.73, F145 1.81, F176 1.81"}, "gap_eV": {"r²SCAN+rVV10": 6.41, "HSE06-D3(BJ)": 7.8}, "dipole_e_Å": 0.45, "positions_Å": "Al16 10.98 3.91 14.67; Al28 10.68 -3.07 14.68; Al35 7.49 3.81 14.68; F60 11.13 -0.07 12.99; F64 13.54 -0.17 16.00; F101 11.34 2.49 15.40; F102 8.86 0.47 15.27; F114 10.93 -2.30 16.10"}, {"state": "AlF(OH)₂", "formula": "AlH₂O₂F", "other_starts_relaxed_by_dft_lie_higher_by_eV": [0.05], "bonded_neighbours_Å": {"Al1": "F2 1.64, O3 1.68, O5 1.68"}, "bader_charges_e": {"Al1": 2.57, "F2": -0.88, "O3": -1.44, "O5": -1.45}, "homo_lumo_gap_eV": {"r²SCAN+rVV10": 6.73, "HSE06-D3(BJ)": 7.56}, "positions_Å": "Al1 8.18 7.83 8.15; F2 8.76 7.99 6.62; O3 7.12 6.56 8.44; H4 6.74 6.39 9.30; O5 8.64 8.88 9.38; H6 9.24 9.62 9.26"}, {"state": "AlF₃", "formula": "AlF₃", "bonded_neighbours_Å": {"Al1": "F4 1.63, F3 1.63, F2 1.63"}, "bader_charges_e": {"Al1": 2.6, "F4": -0.87}}, {"state": "the surface without its Al atom and 3 F, with its other metal atoms free to change sites", "formula": "Al₄₇F₁₄₁", "other_starts_relaxed_by_dft_lie_higher_by_eV": [0.31, 0.48, 0.61, 0.78, 0.84], "bonded_neighbours_Å": {"F64": "Al46 1.63", "Al46": "F64 1.63, F144 1.77, F167 1.80, F103 1.81, F60 1.89", "F103": "Al16 1.78, Al46 1.81", "F60": "Al3 1.78, Al46 1.89", "F115": "Al28 1.64", "Al47": "F173 1.66, F157 1.76, F78 1.77, F164 1.79, F169 1.84", "Al17": "F149 1.77, F105 1.78, F104 1.82, F143 1.90, F136 1.93, F150 1.97", "Al34": "F177 1.63, F175 1.81, F162 1.82, F180 1.83, F149 1.84"}, "gap_eV": {"r²SCAN+rVV10": 6.68, "HSE06-D3(BJ)": 8.1}, "dipole_e_Å": 0.27}]}, "run_times": ["r²SCAN+rVV10 relaxation in our DFT code, with the learned potential PET-MAD choosing the steps, 17 runs (188 to 194 atoms): 61 to 444 s each on 16 vCPUs (AMD EPYC, AMD EPYC 9755, Intel Xeon).", "r²SCAN+rVV10 single point in our DFT code, with a search for lower electronic states, 17 runs (188 to 194 atoms): 74 to 224 s each on 16 vCPUs (AMD EPYC, AMD EPYC 9755, Intel Xeon 6975P-C).", "search for low forms with the learned potential PET-MAD and D3(BJ), 7 runs (188 to 194 atoms): 2,021 to 5,615 s each on 16 vCPUs (AMD EPYC, Intel Xeon).", "search for low forms with the learned potential PET-MAD and D3(BJ) (192 atoms): 3,108 s on 32 vCPUs (Intel Xeon).", "rev-vdW-DF2 single point in our DFT code, with a search for lower electronic states, 5 runs (188 to 194 atoms): 55 to 157 s each on 16 vCPUs (AMD EPYC, AMD EPYC 9755).", "RPBE single point in our DFT code, with a search for lower electronic states, 5 runs (188 to 194 atoms): 40 to 156 s each on 16 vCPUs (AMD EPYC, AMD EPYC 9755).", "HSE06-D3(BJ) single point in our DFT code, with a search for lower electronic states (192 atoms): 16 s on one H200.", "ωB97M-V single point in our DFT code, with a search for lower electronic states (192 atoms): 45 s on one H200.", "HSE06-D3(BJ) single point in our DFT code, with a search for lower electronic states (193 atoms): 725 s on 16 vCPUs (Intel Xeon 6975P-C).", "a run of our DFT code that needed more memory (193 atoms): 974 s on 16 vCPUs (AMD EPYC 9755).", "ωB97M-V single point in our DFT code, with a search for lower electronic states, 4 runs (188 to 194 atoms): 45 to 51 s each on one H100.", "HSE06-D3(BJ) single point in our DFT code, with a search for lower electronic states, 3 runs (188 to 194 atoms): 19 to 25 s each on one H100.", "search for a molecule's low forms with the learned potential OrbMol-v2, 4 runs (2 to 6 atoms): 8 to 21 s each on 8 vCPUs (AMD EPYC).", "r²SCAN+rVV10 relaxation of a molecule in our DFT code, with the learned potential OrbMol-v2 choosing the steps, 5 runs (2 to 6 atoms): 12 to 52 s each on 16 vCPUs (AMD EPYC, Intel Xeon).", "r²SCAN+rVV10 single point of a molecule in our DFT code, with a search for lower electronic states, 5 runs (2 to 6 atoms): 29 to 92 s each on 8 vCPUs (AMD EPYC, Intel Xeon).", "rev-vdW-DF2 single point of a molecule in our DFT code, with a search for lower electronic states, 4 runs (2 to 6 atoms): 18 to 58 s each on 8 vCPUs (AMD EPYC, Intel Xeon).", "RPBE single point of a molecule in our DFT code, with a search for lower electronic states, 4 runs (2 to 6 atoms): 9 to 33 s each on 8 vCPUs (AMD EPYC, Intel Xeon).", "HSE06-D3(BJ) single point of a molecule in our DFT code, with a search for lower electronic states, 4 runs (2 to 6 atoms): 19 to 61 s each on 8 vCPUs (AMD EPYC, Intel Xeon).", "ωB97M-V single point of a molecule in our DFT code, with a search for lower electronic states, 4 runs (2 to 6 atoms): 63 to 203 s each on 8 vCPUs (AMD EPYC, Intel Xeon).", "r²SCAN+rVV10 single point of the bulk crystal in our DFT code, with a search for lower electronic states (8 atoms): 4 s on 16 vCPUs (AMD EPYC).", "rev-vdW-DF2 single point of the bulk crystal in our DFT code, with a search for lower electronic states (8 atoms): 4 s on 16 vCPUs (AMD EPYC).", "RPBE single point of the bulk crystal in our DFT code, with a search for lower electronic states (8 atoms): 3 s on 16 vCPUs (AMD EPYC).", "HSE06-D3(BJ) single point of the bulk crystal in our DFT code, with a search for lower electronic states (8 atoms): 42 s on 16 vCPUs (AMD EPYC).", "ωB97M-V single point of the bulk crystal in our DFT code, with a search for lower electronic states (8 atoms): 23 s on one H200."]}